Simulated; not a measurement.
{"property": "formation energy and charge levels of a defect in a 2D semiconductor or insulator", "host": "monolayer h-BN (honeycomb)", "formula": "BN", "defect": "Bi on a site of B beside an adatom of H", "symbol": "Bi_B–H_ad", "series": ["Atoms on a site of B, beside an adatom of H, in monolayer h-BN, with what is put in changing", "Monolayers with Bi on the site of a cation beside H as an adatom, with the host changing"], "method": "Plane-wave PAW DFT in our DFT code, on a free-standing monolayer that repeats only in its plane, with no symmetry and no vibrations. r²SCAN+rVV10 made 91 rough relaxations in a cell of 50 sites at one k-point, from different sites, remade bonds, random moves and net spins, and from the lowest neutral shapes among 120 relaxations in a learned potential. The search had no starts from the learned potential PET-MAD. In 3,051 other cases its starts gave a neutral form over 0.1 eV (4% of a typical gap) below the other first starts' in 1.0%, and such a form of another defect in 2.4%. That test covered only neutral states. r²SCAN+rVV10 relaxed the lowest few at each charge in the main cell of 162 sites at Γ, and HSE06, which has no dispersion here, relaxed the lowest few of those, and each charge's shape at the next. r²SCAN+rVV10 also tried HSE06's lowest. rev-vdW-DF2 relaxed only r²SCAN+rVV10's lowest, or failing that HSE06's. Each of these three functionals has its own lattice, which is held. Forces were brought under 0.025 eV/Å. The charges from −2 to +2 were tried. The screened hybrid is a single point on HSE06's structure. It is r²SCAN with a share of exact exchange that follows the sheet's calculated screening, from 18% at short range to 100% at long range. Spin–orbit coupling is only in the values that name it, which are single points with any moment along the normal. Each listed charge's lowest state in the main cell was tested by our DFT code's search for lower electronic states. A charged cell is corrected to a lone defect by our own form of the dielectric-slab correction (after Komsa and others, Phys. Rev. X 4, 031044), with r²SCAN+rVV10's static polarisabilities and the far atoms' potentials.", "lab_check_and_known_error": "This kind missed its lab check for levels, sites and ionisation energies, and passed it for the type of doping. The levels were measured by tunnelling in Mo and W dichalcogenides on substrates, while these sheets are free, and are themselves uncertain by 0.1 to 0.35 eV. With spin–orbit shifts added, HSE06's one-electron levels missed 21 measured depths by 0.30 eV on average (14% of the gap, against a mark of 10%), mostly by being shallower, and ordered 87% of clearly different pairs rightly. Its charge transition levels missed 12 by 0.29 eV (15%), the screened hybrid's by 0.27 (14%), and both ordered only 55% rightly. HSE06 had the measured type of doping in 24 of 26 cases, and the site, shape or spin in 10 of 14, some of them measured on thicker crystals, and two hosts' ionisation energies missed by 3% on average. Before doubtful measurements were set aside those were 25 of 29, 10 of 15 and, for three hosts, 6%. No formation energy was checked against a measurement. In r²SCAN+rVV10, and mostly in Mo and W dichalcogenides, a cell about twice as large moved formation energies and levels by 0.02 eV on average (under 1% of the mean energy or gap), though a shallow carrier's can move by 0.2. In that functional VASP repeated 49 formation energies to 0.02 eV on average (0.7% of their mean size), and 99 levels to under 0.01 eV (0.3% of the gap). In 59 cases from across this kind, a search with three times the starts found an HSE06 state that was over 0.1 eV lower (4% of a typical gap) at 10 of 195 charges, by up to 0.85 eV, though at none in a Mo or W dichalcogenide.", "definitions": "A defect counts as named while its guests stay near their sites and no other atom leaves its own by most of a bond. Other defects of the same atoms, such as swaps, weren't searched in full. Charge transition levels are thermodynamic, between the lowest shapes and spins found at each charge, and include the weakly screened energy of charging a sheet in vacuum. Of the band gaps, only the screened hybrid's and G₀W₀'s have that energy too, so a level just beyond another method's edge (a negative depth) can be inside a free sheet's gap. The screened hybrid's depths can be a few tenths of an eV too large, as its gap is mostly wider than G₀W₀'s and lacks spin–orbit coupling. A substrate or a dielectric would narrow the gap, and make donors and acceptors shallower. A carrier spreads over the cell if its mean weight on the outer half of the atoms is over 60% of that on all. A charge that is only such a carrier isn't counted, and a method that doesn't hold a charge has no value for its levels. A defect that is positive at mid-gap acts as a donor, and one that is negative as an acceptor, while a neutral one may still be a deep trap. There two charges are given where a level lies within 0.1 eV, and a neutral defect's spread carrier counts as given up. The screening length is 2π times the in-plane polarisability. One-electron levels are Kohn–Sham eigenvalues above that method's valence band, aligned by the far atoms with no charge correction. They're among the ten bands on either side of the last filled one, less those that spread over the cell. Without spin or spin–orbit coupling each holds two electrons. HSE06's solid reservoirs have r²SCAN+rVV10's cells, which are scaled to its own minimum unless they hold layers, chains or molecules. In a limit that is rich in one of the host's elements, the monolayer sets the other's, and no further compound is considered. A method in which the monolayer is unstable against its elements has no such limits. Heights count from the bent sheet, and nearest atoms are in Å from the defect's middle, with z along the normal. Moments are Hirshfeld's. A small v is a vacancy.", "notes": ["The bottom of this sheet's conduction band is a weakly bound state near the vacuum level, so depths from it are less sure.", "Bi_B–H_ad(+1) bends or strains the whole cell, so its energy depends on the cell's size.", "Bi_B–H_ad(-1) bends or strains the whole cell, so its energy depends on the cell's size.", "At the charge +2, r²SCAN+rVV10 didn't hold a further hole at the defect.", "In r²SCAN+rVV10 the level to the charge -2 lies well inside the conduction band, and isn't listed."], "host_values": {"lattice_constants_Å": {"HSE06": [2.495], "r²SCAN+rVV10": [2.499], "rev-vdW-DF2": [2.509]}, "bonds_in_HSE06_Å": {"B–N": [1.44]}, "band_gap_eV": {"HSE06": 5.67, "screened hybrid": 7.72, "r²SCAN+rVV10": 5.21, "rev-vdW-DF2": 4.36, "r²SCAN+rVV10 with spin–orbit coupling": 5.21, "G₀W₀ from r²SCAN, on HSE06's structure": 7.34}, "valence_band_from_the_vacuum_eV": {"HSE06": -6.57, "screened hybrid": -7.85, "r²SCAN+rVV10": -6.04, "rev-vdW-DF2": -5.97, "r²SCAN+rVV10 with spin–orbit coupling": -6.04}, "static_screening_length_in_r²SCAN+rVV10_Å": 8.6, "formation_energy_eV_per_formula_unit": {"HSE06": -2.67, "r²SCAN+rVV10": -2.69, "rev-vdW-DF2": -2.55}}, "formation_energy_when_neutral_eV": {"caution": "Some of these results are doubtful; see the notes after them.", "from solid Bi (R-3m), H₂ gas and α-B": {"HSE06": 5.54, "r²SCAN+rVV10": 5.38, "rev-vdW-DF2": 5.33}, "on the two limits": "They are lower bounds, since a guest's own compounds with the host's elements may form first, which can raise them by several eV.", "B-rich, with Bi from solid Bi (R-3m) and H from H₂ gas": {"HSE06": 5.54, "r²SCAN+rVV10": 5.38, "rev-vdW-DF2": 5.33}, "N-rich, with Bi from solid Bi (R-3m) and H from H₂ gas": {"HSE06": 2.87, "r²SCAN+rVV10": 2.7, "rev-vdW-DF2": 2.78}, "notes_on_the_results": {"caution": ["The defect bends or strains the whole cell, so its energies depend on the cell's size, and a substrate would change them."]}}, "energy_to_part_it_into_its_two_neutral_defects_eV": {"HSE06": 2.27, "r²SCAN+rVV10": 2.28, "rev-vdW-DF2": 2.29}, "charge_with_the_Fermi_level_at_mid_gap": {"HSE06": "0", "screened hybrid": "0", "r²SCAN+rVV10": "0", "rev-vdW-DF2": "0"}, "charges_stable_within_the_gap": {"HSE06": [1, 0, -1], "screened hybrid": [1, 0, -1]}, "charge_transition_levels": [{"transition": "(+1/0)", "from_the_vacuum_eV": {"HSE06": -5.18, "screened hybrid": -5.33, "r²SCAN+rVV10": -5.2, "rev-vdW-DF2": -5.3, "r²SCAN+rVV10 with spin–orbit coupling": -5.31}, "above_the_valence_band_eV": {"HSE06": 1.38, "screened hybrid": 2.52, "r²SCAN+rVV10": 0.84, "rev-vdW-DF2": 0.67, "r²SCAN+rVV10 with spin–orbit coupling": 0.73}, "below_the_conduction_band_eV": {"HSE06": 4.28, "screened hybrid": 5.2, "r²SCAN+rVV10": 4.37, "rev-vdW-DF2": 3.69, "r²SCAN+rVV10 with spin–orbit coupling": 4.48}}, {"transition": "(0/-1)", "from_the_vacuum_eV": {"HSE06": -2.22, "screened hybrid": -2.22, "r²SCAN+rVV10": -2.19, "rev-vdW-DF2": -2.53, "r²SCAN+rVV10 with spin–orbit coupling": -2.48}, "above_the_valence_band_eV": {"HSE06": 4.34, "screened hybrid": 5.63, "r²SCAN+rVV10": 3.85, "rev-vdW-DF2": 3.44, "r²SCAN+rVV10 with spin–orbit coupling": 3.56}, "below_the_conduction_band_eV": {"HSE06": 1.32, "screened hybrid": 2.09, "r²SCAN+rVV10": 1.35, "rev-vdW-DF2": 0.92, "r²SCAN+rVV10 with spin–orbit coupling": 1.64}}], "agreement_of_the_methods": "HSE06, r²SCAN+rVV10 and rev-vdW-DF2 agree on the sign of the formation energy from the elements, and span 0.21 eV, or 4% of the largest. HSE06, screened hybrid, r²SCAN+rVV10 and rev-vdW-DF2 agree on its charge at mid-gap. From the vacuum, the 4 functionals' (+1/0) levels span 0.15 eV, or 3% of HSE06's gap. From the vacuum, the 4 functionals' (0/-1) levels span 0.34 eV, or 6% of HSE06's gap.", "states": [{"charge": 1, "method": "HSE06", "net_spin_μB": 0, "structure": "One Bi lies 1.58 Å along the normal and 0.18 Å sideways from a site of B, with 3 N at 2.08 (×2) and 2.27 Å. One H lies 0.77 Å along the normal and 0.66 Å sideways from a site of B, with 1 N at 1.02 Å. The sheet bends by 0.7 Å across the cell. The Bi and the H are 2.46 Å apart.", "Bader_charges_e": ["Bi +1.65", "H +0.44"], "one_electron_levels_in_the_gap_eV": {"HSE06": ["2.86: empty, 61% on Bi, 24% on N, 13% on B", "3.86: empty, 51% on Bi, 30% on N, 19% on B", "4.96: empty, 36% on B, 29% on Bi, 28% on N, 7% on H", "5.33: empty, 68% on B, 27% on N", "5.49: empty, 54% on B, 31% on N, 14% on Bi", "5.63: empty, 32% on B, 32% on N, 21% on Bi, 15% on H"], "r²SCAN+rVV10 with spin–orbit coupling": ["1.89 (×2): empty", "3.27 (×2): empty", "4.36 (×2): empty", "4.59 (×2): empty", "4.94 (×2): empty", "5.08 (×2): empty", "5.15 (×4): empty", "5.19 (×2): empty"]}, "charge_correction_eV": 0.98, "nearest_atoms": ["Bi -0.08 0.06 2.19", "H 0.33 -0.19 -0.22", "N 1.06 -0.61 0.34", "N -0.21 1.78 1.04", "N -1.65 -0.70 1.06", "B 1.01 -2.10 0.35", "B 2.32 0.17 0.33", "B 1.02 2.38 0.60", "B -1.55 -2.07 0.63", "B -1.51 2.36 0.75", "B -2.80 0.12 0.77", "N 2.25 1.59 0.46", "N -0.26 -2.75 0.49", "N -2.74 1.58 0.77"]}, {"charge": 0, "method": "HSE06", "net_spin_μB": 1, "structure": "One Bi lies 1.91 Å along the normal from a site of B, with 2 N at 2.14 Å. From it, that site's other neighbours are 1 N at 2.95 Å. One H lies 0.60 Å along the normal and 0.52 Å sideways from a site of B, with 1 N at 1.01 Å. The sheet bends by 0.6 Å across the cell. The Bi and the H are 2.68 Å apart.", "largest_moments_μB": ["Bi 0.80"], "Bader_charges_e": ["Bi +1.09", "H +0.42"], "one_electron_levels_in_the_gap_eV": {"HSE06": ["1.47: up, filled, 71% on Bi, 19% on N, 9% on B", "4.58: up, empty, 58% on Bi, 26% on N, 16% on B", "5.53: up, empty, 46% on Bi, 29% on N, 24% on B", "3.55: down, empty, 71% on Bi, 17% on N, 10% on B", "4.83: down, empty, 57% on Bi, 25% on N, 17% on B"], "r²SCAN+rVV10 with spin–orbit coupling": ["0.07: filled", "1.19: filled", "2.61: empty", "3.85: empty", "4.23: empty", "5.10: empty"]}, "nearest_atoms": ["Bi -0.17 0.10 2.36", "H 0.31 -0.18 -0.26", "N 1.18 -0.68 -0.15", "N -0.10 1.69 0.94", "N -1.51 -0.76 0.94", "B 1.11 -2.09 0.05", "B 2.37 0.09 0.05", "B 1.12 2.29 0.47", "B -1.42 -2.11 0.47", "B -1.37 2.28 0.66", "B -2.66 0.05 0.66", "N -0.15 -2.79 0.25", "N 2.34 1.52 0.25", "N -2.63 1.52 0.67"]}, {"charge": -1, "method": "HSE06", "net_spin_μB": 0, "structure": "One Bi lies 2.10 Å along the normal and 0.16 Å sideways from a site of B, with 2 N at 2.22 Å. From it, that site's other neighbours are 1 N at 3.25 Å. One H lies 0.46 Å along the normal and 0.50 Å sideways from a site of B, with 1 N at 1.01 Å. The sheet bends by 0.6 Å across the cell. The Bi and the H are 2.79 Å apart.", "Bader_charges_e": ["Bi +0.44", "H +0.44"], "one_electron_levels_in_the_gap_eV": {"HSE06": ["0.11: filled, 86% on N, 13% on B", "0.28: filled, 86% on N, 12% on B", "0.72: filled, 84% on N, 12% on B", "0.98: filled, 81% on N, 16% on B", "3.82: filled, 75% on Bi, 14% on N, 10% on B"], "r²SCAN+rVV10 with spin–orbit coupling": ["0.14 (×2): filled", "0.29 (×2): filled", "0.79 (×2): filled", "1.15 (×2): filled", "3.36 (×2): filled", "5.07 (×2): empty"]}, "charge_correction_eV": 0.95, "nearest_atoms": ["Bi -0.24 0.14 2.57", "H 0.34 -0.19 -0.14", "N 1.21 -0.70 -0.21", "N -1.46 -0.77 0.95", "N -0.06 1.65 0.95", "B 1.14 -2.09 0.03", "B 2.39 0.06 0.03", "B 1.14 2.24 0.49", "B -1.37 -2.11 0.49", "B -1.32 2.25 0.68", "B -2.60 0.02 0.68", "N -0.11 -2.81 0.24", "N 2.38 1.50 0.24", "N -2.59 1.49 0.64"]}], "lowest_neutral_shapes_of_the_search": [{"method": "r²SCAN+rVV10, roughly, in the small cell", "above_the_lowest_eV": 0.0, "net_spin_μB": 1, "structure": "One Bi lies 1.90 Å along the normal from a site of B, with 2 N at 2.14 Å. From it, that site's other neighbours are 1 N at 2.95 Å. One H lies 0.63 Å along the normal and 0.52 Å sideways from a site of B, with 1 N at 1.01 Å. The sheet bends by 0.4 Å across the cell. The Bi and the H are 2.70 Å apart."}, {"method": "r²SCAN+rVV10, roughly, in the small cell", "above_the_lowest_eV": 2.18, "net_spin_μB": 1, "structure": "One Bi lies 1.54 Å along the normal from a site of B, with 3 N at 2.09 (×2) and 2.14 Å and 1 H at 2.10 Å. One H lies 2.84 Å from the sheet's middle plane, leaning from its nearest atom, with 1 Bi at 2.10 Å. The sheet bends by 0.7 Å across the cell. The Bi and the H are 2.11 Å apart."}, {"method": "r²SCAN+rVV10, roughly, in the small cell", "above_the_lowest_eV": 2.29, "net_spin_μB": 1, "structure": "One Bi lies 1.53 Å along the normal from a site of B, with 3 N at 2.10 Å. One H lies 2.04 Å along the normal from a site of B, with 1 Bi at 3.56 Å. No covalent bond's length joins the H to the sheet. The sheet bends by 0.7 Å across the cell. The Bi and the H are 3.57 Å apart."}], "run_times": ["r²SCAN+rVV10 single point in our DFT code (50 atoms): 9 s on 4 vCPUs (AMD EPYC).", "r²SCAN+rVV10 rough relaxations of the search, up to eight in turn, in our DFT code, 18 runs (51 atoms): 65 to 6,582 s each on 4 vCPUs (AMD EPYC, AMD EPYC 9755, Intel Xeon).", "relaxations with a learned potential, and not DFT (51 atoms): 11 s on one shared H100.", "r²SCAN+rVV10 single point in our DFT code, 5 runs (162 to 163 atoms): 28 to 170 s each on 16 vCPUs (AMD EPYC, AMD EPYC 9755).", "r²SCAN+rVV10 relaxation in our DFT code, 9 runs (163 atoms): 369 to 4,264 s each on 16 vCPUs (AMD EPYC 9755, Intel Xeon 6975P-C).", "HSE06 single point in our DFT code (162 atoms): 16 s on one H200.", "HSE06 relaxation in our DFT code, 7 runs (163 atoms): 19 to 66 s each on one H100.", "HSE06 search for a lower electronic state in our DFT code, 3 runs (163 atoms): 30 to 43 s each on one H100.", "r²SCAN+rVV10 search for a lower electronic state in our DFT code, 3 runs (163 atoms): 242 to 392 s each on 16 vCPUs (AMD EPYC 9755).", "screened hybrid single point in our DFT code (162 atoms): 33 s on one H200.", "screened hybrid single point with a search for a lower electronic state in our DFT code, 3 runs (163 atoms): 37 to 86 s each on one H100.", "rev-vdW-DF2 single point in our DFT code (162 atoms): 27 s on 16 vCPUs (AMD EPYC).", "rev-vdW-DF2 relaxation with a search for a lower electronic state in our DFT code, 3 runs (163 atoms): 163 to 574 s each on 16 vCPUs (AMD EPYC 9755).", "r²SCAN+rVV10 spin–orbit single point in our DFT code (162 atoms): 14 s on one H200.", "r²SCAN+rVV10 spin–orbit single point with a search for a lower electronic state in our DFT code, 3 runs (163 atoms): 16 to 24 s each on one H100."]}